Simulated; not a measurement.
{"material": "amorphous Co₇₄B₁₄Si₇Ti₅", "nominal_atomic_percent": {"B": 14.0, "Co": 74.0, "Si": 7.0, "Ti": 5.0}, "how_its_cells_were_made": "The learned potential PET-OMat-S 1.0 cooled 4 melts of about 100 atoms (starting temperature 2400 to 2600 K) at 65 to 72 K/ps, with its pressure corrected to DFT's, to 45% of their starting temperature, and then to 300 K in a few ps. VASP, in r²SCAN at one k-point, with collinear spin from a ferromagnetic start, then relaxed each glass's atoms and volume at 0 K. So fast a quench leaves more disorder than a real glass has, and the composition may really crystallise or unmix.", "cell": "Number 4 of 4. One cell's values scatter about the glass's.", "atoms_in_the_cell": {"B": 14, "Co": 74, "Si": 7, "Ti": 5}, "structure": {"method": "A learned potential's quench, relaxed in r²SCAN by VASP.", "cubic_cell_side_angstrom": 10.091, "positions_angstrom": {"B": [[5.15, 1.72, 6.47], [6.38, 4.23, 5.01], [6.73, 9.13, 7.41], [2.0, 2.72, 9.17], [7.13, 9.48, 3.85], [4.47, 0.27, 0.75], [0.41, 8.33, 5.7], [4.92, 5.39, 4.16], [9.3, 2.04, 1.02], [3.38, 4.51, 6.56], [0.13, 4.05, 6.69], [4.94, 7.57, 9.43], [6.7, 2.7, 9.46], [2.27, 0.74, 6.61]], "Co": [[5.5, 6.23, 2.16], [9.94, 7.66, 7.6], [4.8, 1.72, 9.27], [6.69, 7.71, 5.53], [6.15, 10.08, 5.7], [3.74, 4.57, 2.13], [3.35, 2.42, 7.38], [0.26, 4.6, 4.42], [0.62, 9.8, 7.36], [8.08, 3.59, 3.72], [1.75, 4.3, 7.91], [4.43, 8.33, 1.2], [0.78, 2.15, 7.45], [2.09, 9.26, 4.92], [1.49, 5.75, 2.31], [0.0, 5.68, 0.42], [1.52, 6.54, 8.92], [9.37, 8.98, 3.84], [0.46, 0.73, 5.24], [8.49, 8.99, 6.13], [7.97, 0.99, 2.41], [5.87, 3.88, 2.98], [7.64, 5.41, 1.73], [4.11, 10.08, 2.94], [2.4, 8.26, 7.09], [3.75, 6.13, 0.31], [7.64, 3.12, 1.23], [8.26, 0.88, 4.67], [3.44, 2.3, 0.99], [7.53, 7.01, 7.62], [9.97, 3.43, 9.52], [5.56, 4.11, 0.49], [2.47, 9.97, 1.01], [6.0, 1.47, 3.81], [6.98, 5.9, 4.09], [5.66, 5.69, 6.3], [2.3, 0.73, 8.89], [5.64, 5.86, 8.77], [2.04, 1.15, 3.18], [6.64, 7.32, 0.4], [8.03, 4.76, 6.2], [7.65, 1.04, 10.08], [5.12, 7.93, 7.39], [5.79, 9.44, 9.37], [1.2, 2.04, 0.91], [5.5, 8.18, 3.65], [9.02, 6.74, 5.46], [8.74, 1.0, 7.01], [4.59, 3.46, 5.33], [7.64, 7.78, 2.72], [6.6, 1.1, 7.89], [5.73, 1.84, 1.47], [2.81, 4.96, 4.32], [3.24, 8.54, 9.19], [10.05, 0.18, 1.6], [8.81, 7.21, 9.63], [4.24, 0.11, 7.51], [1.01, 7.16, 4.11], [9.97, 2.07, 3.32], [9.89, 0.99, 9.29], [9.74, 3.96, 1.9], [1.93, 4.35, 0.41], [8.35, 9.31, 8.55], [6.25, 9.61, 1.82], [3.8, 6.73, 5.45], [3.73, 1.07, 5.21], [3.55, 6.1, 7.83], [9.97, 7.71, 1.69], [9.32, 2.76, 5.57], [9.59, 5.42, 7.99], [6.95, 2.45, 5.81], [3.77, 4.08, 9.14], [8.34, 3.03, 7.92], [0.69, 8.89, 9.62]], "Si": [[1.42, 9.05, 2.81], [1.75, 3.48, 2.74], [9.26, 6.1, 3.14], [3.96, 2.48, 3.32], [4.22, 8.93, 5.39], [8.31, 9.05, 0.82], [2.03, 7.54, 0.86]], "Ti": [[3.35, 7.19, 3.11], [1.91, 2.92, 5.37], [7.72, 4.9, 9.43], [5.72, 3.68, 7.62], [1.42, 6.03, 6.25]]}}, "density": {"method": "The volume that VASP's r²SCAN gave after the learned potential's quench.", "known_error": "Against 31 measured amorphous metals it was 3% high on average, and its root-mean-square error in a change was 9%.", "g_per_cm3": 8.0}}